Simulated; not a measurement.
{"step": "Ru(PhEt)(chd)* → Ru(cyclo[CH2CHCHCHCHCH])(PhEt)* + H*", "abbreviations": {"PhEt": "ethylbenzene, C8H10", "chd": "1,3-cyclohexadiene, C6H8"}, "face": "Ru(10-15)", "about": "Part of a network of reactions for the thermal atomic layer deposition of Ru on itself. The slab was cut from the crystal at rev-vdW-DF2's lattice (a = 2.711, c = 4.276 Å), and is 7.2 Å thick, with its lowest 50% of atoms held. It has narrow (0001) terraces, between steps of both close-packed sorts. In rev-vdW-DF2's tests of this slab with Cl, CO and an adatom, a finer k-mesh than the energies' moved an energy of adsorption by up to 0.01 eV (0.6%), a wider cell (where the site was the same) by 0.01 eV (0.6%), and more held layers by 0.13 eV (7.0%), where the percentages are of those energies' mean size.", "method": "Plane-wave PAW DFT in our DFT code. rev-vdW-DF2 made the structures and vibrations, from starts that learned potentials proposed, and r²SCAN+rVV10, optB88-vdW and RPBE are single points on those structures. optB88-vdW is close kin to rev-vdW-DF2, so their agreement shows little, and RPBE has no dispersion, so it binds large fragments too weakly. A star marks what is adsorbed. Each fragment is alone in its cell on a clean face, where a film that grows is crowded and rough. Energies are electronic, with no zero-point energy unless they say so. The slab is Ru100, with its lowest 50 atoms held, in a cell of 1.69 nm² by 25 Å, with a dipole correction. Its k-mesh is 2×2 shifted for structures and 2×2 shifted for energies, which are extrapolated from a Gaussian smearing of 0.2 eV. Each energy had a search for lower electronic states. rev-vdW-DF2's also tested for a magnet, and the other methods have spin only where it found one. Wavenumbers are with the slab held still, so by the reduced mass the stretch of a bond to one of its atoms is too low, by up to about half where that atom is much the lighter. Reactants and products are each at their lowest found, and apart, from runs that aren't among those timed here. For a metal complex that any cycle doses, a whole silane, H2, O2, O3 and N2O, that is only among the forms in which it lands from the gas. Free molecules and solids were relaxed in rev-vdW-DF2 too, in cells and meshes of their own, and each method has one cutoff for them and the slab. Atoms count as bonded within 1.22 times the sum of their covalent radii plus 0.1 Å, and hollows of different stacking aren't told apart.", "search": "The learned potential PET-MAD began 18 scans and 40 guesses with the bonds half made, and refined the lowest, which it also tried at 24 other places. Another learned potential climbed from 32 copies of the lowest tops. A second search began from a low pose of Ru(PhEt)(chd)* that DFT had relaxed, and DFT also tried pulling that apart. DFT tried 5 of the lowest paths, and a lower one may exist. Moves between sites and conformers are taken to be faster than the step. One calculator jumped between all these structures, which is the likely cause of any warning on its trajectory's energy.", "known_errors": ["Against 15 barriers of small molecules on Ru, Rh, Ir and NiAl, derived from measurements (three are those of functionals that match molecular beams, one of them RPBE), the mean absolute error was 0.41 eV (46% of the mean size) in rev-vdW-DF2, 0.50 (55%) in r²SCAN+rVV10, 0.35 (39%) in optB88-vdW and 0.16 (18%) in RPBE. On average rev-vdW-DF2 put the 7 from the gas 0.56 eV (77%) too low, the 5 splittings on the surface 0.29 eV (31%) too low and the 3 recombinations 0.28 eV (22%) too high. In rev-vdW-DF2, 29 differences between them of over 0.2 eV (0.87 on average) were 58% off, and 86% had the right sign. So rev-vdW-DF2 missed our pass mark (0.2 eV and 25%, with differences under 50% off and 85% right in sign). RPBE met it. Trends between faces are barely tested. No measured case had a halogen, a precursor or a large ligand, or was on Mo or a silicide.", "In all 26 whole reactions that were checked against tabulated enthalpies (of metal halides, carbonyls and RuO₄), all four methods put the way from the gaseous precursor to the film too far uphill, by a mean 1.6 to 1.9 eV a molecule (47% to 57% of the mean size). Their spread doesn't show this error, and how it's shared among the steps is unknown.", "A random 162 steps were searched again on PET-MAD alone, about three times as hard and from another seed. In rev-vdW-DF2 its top was over 0.1 eV lower (about 14% of a typical barrier) in 24, and that much higher in 11. Only 10 of the lower ones were converged saddles that lead to the products, and those were at most 0.5 eV lower.", "As a test of the program alone, VASP made r²SCAN+rVV10 single points on the same structures for 1099 steps of smaller fragments without spin. Its barriers differed from our DFT code's by a mean 0.004 eV (0.6% of their mean size), and by at most 0.03."], "outcome": "The top is a saddle that was converged on DFT's forces, with a negative curvature along its mode. DFT relaxations from its two sides gave the structures before and after it. Those could stop at 0.05 eV/Å, so either may be a shelf and no true minimum.", "top_above_the_free_molecule_eV": {"rev-vdW-DF2": -5.25, "r²SCAN+rVV10": -5.9, "optB88-vdW": -5.06, "RPBE": -1.99, "range": "3.91 eV, 86% of their mean size (0.84 eV without RPBE)", "signs": "agree"}, "reaction_energy_eV": {"rev-vdW-DF2": -0.44, "r²SCAN+rVV10": -0.52, "optB88-vdW": -0.32, "RPBE": 0.03, "range": "0.55 eV, 168% of their mean size (0.20 eV without RPBE)", "signs": "too near zero to tell"}, "in_rev-vdW-DF2": {"apart": {"Ru(PhEt)(chd)*": "Ru to 5 Ru; C to 1 Ru (×8); C to 2 Ru", "Ru(cyclo[CH2CHCHCHCHCH])(PhEt)*": "Ru to 5 Ru; C to 1 Ru (×9); C to 2 Ru", "H*": "H to 2 Ru"}, "along_the_path": {"before": {"eV_against_the_top_on_the_structures_mesh": -0.11, "parting_C29–H30_Å": 1.19, "bonded": "Ru to 5 Ru; C to 1 Ru (×10); H to 1 Ru"}, "top": {"eV_against_the_top_on_the_structures_mesh": 0.0, "parting_C29–H30_Å": 1.51, "bonded": "Ru to 5 Ru; C to 1 Ru (×10); H to 1 Ru"}, "after": {"eV_against_the_top_on_the_structures_mesh": -0.37, "parting_C29–H30_Å": 2.39, "bonded": "Ru to 5 Ru; C to 1 Ru (×10); H to 2 Ru"}}, "at_the_top": {"bonds_to_the_slab_Å": {"Ru1–Ru(s)": [2.46, 2.57, 2.64, 2.72, 2.73], "C9–Ru(s)": [2.16], "C10–Ru(s)": [2.28], "C12–Ru(s)": [2.2], "C14–Ru(s)": [2.25], "C16–Ru(s)": [2.17], "C18–Ru(s)": [2.28], "C20–Ru(s)": [2.28], "C22–Ru(s)": [2.3], "C29–Ru(s)": [2.28], "H30–Ru(s)": [1.73], "C32–Ru(s)": [2.15]}, "own_bonds_Å": {"C2–C6": 1.52, "C6–C9": 1.51, "C9–C10": 1.44, "C10–C12": 1.45, "C12–C14": 1.42, "C14–C16": 1.48, "Ru1–H17": 2.0, "C9–C18": 1.43, "C16–C18": 1.48, "C20–C22": 1.42, "Ru1–C24": 2.15, "C22–C24": 1.45, "C24–C26": 1.53, "C26–C29": 1.54, "C20–C32": 1.46, "C29–C32": 1.45}, "bader_charge_e": -0.69, "bader_charges_e": {"Ru1": 0.17, "C2": 0.02, "C6": 0.04, "C9": -0.08, "C10": -0.1, "C12": -0.11, "C14": -0.1, "C16": -0.14, "C18": -0.13, "C20": -0.11, "C22": -0.11, "C24": -0.14, "C26": 0.05, "C29": -0.08, "C32": -0.12}, "work_function_eV": {"clean": 4.87, "with_it": 3.88}, "d_band_centre_of_the_bonded_atoms_when_clean_eV": -1.41, "largest_move_of_a_slab_atom_Å": 0.17, "wavenumbers_cm-1": "827i 70 73 91 93 99 106 122 136 164 174 186 212 230 262 284 293 311 327 335 383 395 412 479 494 509 514 532 543 553 594 630 709 727 759 771 782 796 798 831 838 848 866 871 886 905 918 938 949 957 968 1029 1040 1054 1057 1071 1078 1111 1113 1138 1145 1188 1213 1232 1233 1248 1292 1294 1321 1340 1358 1359 1363 1376 1398 1413 1419 1430 1433 1441 1449 1677 2556 2626 2876 2895 2897 2921 2929 2978 2987 3011 3013 3038 3044 3049 3075 3087 3090", "structure_Å": "Ru1 0.00 0.00 0.65; C2 -3.64 -6.13 2.94; H3 -3.28 -7.10 3.29; H4 -4.38 -5.76 3.67; H5 -4.15 -6.27 1.97; C6 -2.48 -5.15 2.80; H7 -2.00 -4.98 3.78; H8 -1.65 -5.62 2.19; C9 -2.81 -3.80 2.20; C10 -4.14 -3.27 2.11; H11 -4.99 -3.92 2.33; C12 -4.36 -1.83 2.15; H13 -5.29 -1.47 2.60; C14 -3.28 -0.94 1.94; H15 -3.33 0.08 2.32; C16 -1.96 -1.48 1.56; H17 -1.11 -0.90 2.05; C18 -1.77 -2.94 1.73; H19 -0.74 -3.29 1.80; C20 1.75 3.05 1.91; H21 2.79 3.37 2.02; C22 1.44 1.69 2.19; H23 2.27 1.04 2.49; C24 0.09 1.21 2.42; H25 0.03 0.49 3.26; C26 -1.03 2.27 2.49; H27 -1.31 2.40 3.55; H28 -1.94 1.91 1.98; C29 -0.67 3.67 1.98; H30 -1.31 3.56 0.62; H31 -1.37 4.43 2.37; C32 0.72 4.09 1.96; H33 1.00 5.07 2.36; Ru(s) -0.63 0.94 -1.52; Ru(s) 0.69 -1.51 -1.51; Ru(s) -1.92 -1.30 -0.60; Ru(s) 1.43 2.00 -0.09; Ru(s) 2.58 -0.40 -0.13; Ru(s) -3.18 -3.63 0.08; Ru(s) -4.51 -1.13 0.07; Ru(s) 0.07 4.34 -0.07"}}, "notes": ["Whatever has over nine atoms other than H is in a wider cell than the rest. Each energy is taken against its own cell's clean slab."], "doubts": ["Some of these results are doubtful; see the notes after them."], "notes_on_the_results": {"doubts": ["Ru(PhEt)(chd)* is 0.23 eV higher in rev-vdW-DF2 in the lowest pose found with no bond past the usual limit.", "Ru(PhEt)(chd)* has a ring that lies on the slab, and holds its Ru by only one carbon, so it's well on the way to splitting.", "Ru(cyclo[CH2CHCHCHCHCH])(PhEt)* has a ring that lies on the slab, and holds its Ru by only one carbon, so it's well on the way to splitting."]}, "run_times": ["a search for a fragment's poses with the learned potential PET-MAD (133 atoms): 1,886 s on 16 vCPUs (AMD EPYC).", "a search for a step's saddles with the learned potential PET-MAD, 2 runs (133 atoms): 1,743 to 2,112 s each on 16 vCPUs (AMD EPYC, Intel Xeon).", "rev-vdW-DF2 search for a saddle and its ends in our DFT code, with the learned potential PET-MAD choosing the steps, 5 runs (133 atoms): 1,267 to 6,846 s each on 16 vCPUs (AMD EPYC, Intel Xeon).", "rev-vdW-DF2 relaxation of a slab in our DFT code (100 atoms): 60 s on 16 vCPUs (AMD EPYC).", "rev-vdW-DF2 single point on a slab in our DFT code, with a search for lower electronic states, 3 runs (100 to 133 atoms): 44 to 722 s each on 16 vCPUs (AMD EPYC).", "r²SCAN+rVV10 single point on a slab in our DFT code, with a search for lower electronic states, 2 runs (100 to 133 atoms): 226 to 359 s each on 16 vCPUs (AMD EPYC).", "optB88-vdW single point on a slab in our DFT code, with a search for lower electronic states, 2 runs (100 to 133 atoms): 54 to 128 s each on 16 vCPUs (AMD EPYC, Intel Xeon).", "RPBE single point on a slab in our DFT code, with a search for lower electronic states, 2 runs (100 to 133 atoms): 59 to 169 s each on 16 vCPUs (Intel Xeon).", "searches for saddles and their ends with a learned potential, and not DFT (133 atoms): 43 s on one shared H100.", "rev-vdW-DF2 force constants of an adsorbate by finite differences in our DFT code, 6 runs (133 atoms): 1,509 to 5,094 s each on 16 vCPUs (AMD EPYC, Intel Xeon)."]}